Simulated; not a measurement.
{"formula": "LaNiPdSnAs", "space_group": "P4/nmm", "property": "Mössbauer parameters", "of": {"nucleus": "119Sn"}, "method": {"name": "r²SCAN", "program": "dft", "known_error": "In our tests its isomer shifts missed 27 measured ones by 0.12 mm/s on average, and its splittings were typically a quarter off, and too large for tin(II)."}, "notes": ["The parameters are for atoms at rest. Velocities are for the γ ray of 23.87 keV. The splitting has the sign of eQVzz, for the excited level's tabulated quadrupole moment Q of −132 mb (Stone, IAEA, INDC(NDS)-0833, 2021).", "The isomer shift is against CaSnO₃ or SnO₂, from the density at the nucleus by a straight line that is fitted to the measured shifts of 27 sites. How well it ranks similar crystals hasn't been tested.", "Spin–orbit coupling is left out, which can move the gradients at and beside Sn. In our tests it moved some heavy elements' by next to nothing, and Bi's in Bi₂Se₃ by over half."], "values": {"sites": {"Sn": {"isomer_shift_mm_per_s": 1.75, "quadrupole_splitting_mm_per_s": -0.05, "Vzz_1e21_V_per_m2": 0.64, "asymmetry": 0, "Vzz_axis": "along c (towards a neighbouring Ni)"}}}, "structure": {"origin_choice": 2, "cell": {"a": 4.464, "c": 9.978}, "sites": [["La", "2c", 0.25, 0.25, 0.2721], ["Ni", "2c", 0.25, 0.25, 0.5926], ["Pd", "2a", 0.75, 0.25, 0], ["Sn", "2c", 0.25, 0.25, 0.852], ["As", "2b", 0.75, 0.25, 0.5]], "relaxed_in": "r²SCAN", "starting_structure": "a calculated one from the Open Quantum Materials Database"}, "ground_state": {"method": "r²SCAN", "program": "dft", "energy_above_hull_meV_per_atom": 72, "magnetic_order": "none"}, "notes_on_the_results": {"notes": ["By Löwdin's projections, Sn's valence shell holds 1.39 s and 2.94 p electrons, of which the p orbital along the axis of Vzz holds 0.97 electrons, and the two across it 0.99 each on average. These counts move charge from anions to cations, so they compare only between sites with like neighbours, and to about 0.03 electron. In our tests an imbalance of under 0.2 electron followed the gradient poorly. In a few test crystals an s electron was worth about +3.6 mm/s of shift, and a p electron −0.4."]}, "run_times": {"this_property": ["r²SCAN single point with electric field gradients, 2 runs (10 atoms): 15 s (968 k-points) and 29 s (1,944 k-points) on 16 vCPUs (AMD EPYC).", "r²SCAN single point (10 atoms, 432 k-points): 38 s on 4 vCPUs (AMD EPYC).", "Together these used 14 vCPU-minutes."]}}